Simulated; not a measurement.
{"formula": "NaIO4", "space_group": "I4_1/a", "property": "the electronic and static permittivities, Born charges and optical vibrations at Γ", "method": {"name": "the dielectric response, starting from the crystal as relaxed in LDA", "program": "our DFT code", "run_in": "LDA", "as_run": ["Our DFT code calculated the response to a field and the vibrations at Γ by perturbation theory in LDA, for the relaxed crystal."], "by_quantity": ["birefringence: LDA, of the electrons alone, at long wavelengths; in size", "refractive index: LDA, of the electrons alone, at long wavelengths"], "in_general": "Perturbation theory gives the electronic permittivity and, except in most magnets, the Born charges. Where it can't take the ground state's functional, another stands in. Harmonic vibrations give the ions' part. Against measurements, r²SCAN's electronic permittivity was typically 5% off (HSE06's 2%), at worst 31% high or 66% low, and the top frequency 3%. Across 120 crystals, r²SCAN's static permittivity was typically 4% off below 20, and 21% above. Our DFT code gives the electrons' response and force constants. A repeat uses VASP. Our own scripts take slopes where runs give only forces or Berry phases, impose symmetry and sum rules, find the modes, and apply Gonze and Lee's formulas."}, "notes": ["Our DFT code calculated the response to a field and the vibrations at Γ by perturbation theory in LDA, for the relaxed crystal."], "values": {"electronic_permittivity": 3.61, "static_permittivity": 10.2, "refractive_index": 1.901, "birefringence": 0.076, "lowest_optical_vibration_at_Γ_in_cm⁻¹": 93, "highest_vibration_at_Γ_without_the_longitudinal_shift_in_cm⁻¹": 825, "highest_vibration_at_Γ_with_the_longitudinal_shift_in_cm⁻¹": 850}, "structure": {"origin_choice": 2, "cell": {"a": 5.204, "c": 11.363}, "sites": [["Na", "4a", 0, 0.25, 0.125], ["I", "4b", 0, 0.25, 0.625], ["O", "16f", 0.1621, 0.0117, 0.7098]], "relaxed_in": "LDA", "starting_structure": "a measured one from the Crystallography Open Database"}, "notes_on_the_results": {"notes": ["Electronic permittivity ε∞, with the ions held: 3.52 in the plane of a and b and 3.81 along c, with a mean of 3.61. Well below the gap and above the vibrations, the mean gives a refractive index of 1.901, and the birefringence is 0.076, with the higher index for a field along c.", "Born charges in e, as means over directions: Na +1.28, I +4.15 (principal values +3.72, +3.72 and +5.03), O −1.36 (principal values −1.86, −1.16 and −1.05).", "Static permittivity, with the ions free and the cell held: 9.67 in the plane of a and b and 11.3 along c, with a mean of 10.2. Of the 6.61 that the ions add to the mean, 2.59 comes from the vibration at 125 cm⁻¹ (kinetic energy 88% O and 11% Na), 2.22 from that at 192 cm⁻¹ (81% O and 11% Na) and 0.71 from that at 295 cm⁻¹ (85% O and 15% I). The polar vibrations' mean frequency, weighted by what each adds and taken over inverse squares, is 161 cm⁻¹.", "Optical vibrations at Γ, without the longitudinal shift, run from 93 to 825 cm⁻¹, and number 33. The lowest one's kinetic energy is 71% I, 16% O and 13% Na, and the highest one's 84% O and 16% I. With the field that a long polar wave brings, the highest frequency in any direction is 850 cm⁻¹."]}, "run_times": {"this_calculation": ["Our DFT code, LDA DFPT Γ-point phonons, permittivity and Born charges with their ground state (12 atoms, 5×5×5 k-mesh, 6×6×6 k-mesh for the field's response in a reduced basis): 50 s on 16 vCPUs (AMD EPYC)."]}}